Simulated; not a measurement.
{"formula": "BaPt2S3", "space_group": "P4_12_12", "property": "point defect", "of": {"defect": "Y on Ba's site"}, "method": {"name": "HSE06 supercell at one k-point, with the atoms held where r²SCAN left them after a search in PBEsol, and corrected for its size", "program": "VASP 6.6.1, with our DFT code for the band gap and the permittivities, and pydefect 0.10.1 for the correction"}, "notes": ["Charges from +1 to −1 were calculated, in a supercell of 48 atoms whose images lie 9.6 Å apart. There, at one mean-value k-point, away from Γ, VASP relaxed ten defect structures with PBEsol, and then, with r²SCAN, the best at each charge that the defect held. A relaxation stops, often at its first step in the second functional, once it is predicted to gain under 4 meV more in the first or 8 meV in the second, and that gain is counted. One that runs out of steps may have up to 50 meV left. The size correction (after Kumagai and Oba) uses a static permittivity of 13.5 to 17.0 by axis.", "Only the nearest neighbours are listed, so longer bonds may be left out.", "A shallow level's depth isn't the hybrid's own, since the model takes its mass and permittivity from the study in r²SCAN.", "The remaining notes are on the crystal's structure and ground state.", "The gap in r²SCAN is typically 20 to 30% too narrow, by our tests."], "caution": "Some of these results are doubtful; see the notes after them.", "structure": {"cell": {"a": 6.815, "c": 12.387}, "sites": [["Ba", "4a", 0.1768, 0.1768, 0], ["Pt", "8b", 0.0062, 0.25, 0.3749], ["S", "4a", 0.7444, 0.7444, 0], ["S", "8b", 0.165, 0.256, 0.7461]], "relaxed_in": "r²SCAN", "starting_structure": "a measured one from the Crystallography Open Database"}, "values": {"host_band_gap_eV": 2.07, "stable_charges": [1, 0], "transition_levels": [{"charges": "+1/0", "above_valence_band_eV": 2.02, "below_conduction_band_eV": 0.05, "kind": "shallow donor"}]}, "ground_state": {"method": "r²SCAN", "program": "our DFT code", "energy_above_hull_meV_per_atom": 0, "magnetic_order": "none"}, "notes_on_the_results": {"notes": ["VASP then ran HSE06 on two of the defect's structures and on the perfect cell, with the atoms held. Those are the states that were stable in r²SCAN or might become so, and the hybrid hasn't tested any other charge. The valence-band top is the perfect cell's highest level, moved by r²SCAN's step from its k-point to the true top, and the gap of 2.1 eV is HSE06's by our DFT code. These values leave out spin–orbit coupling, which narrows the ground state's gap by 0.02 eV.", "As the Fermi level rises through the gap, the defect's charge goes from +1 to 0. (+1/0) is shallow: no deeper state of its electron was found, and a hydrogen-like model with a calculated band mass of 0.97 free-electron masses binds it by roughly 0.053 eV. No negative state was found to be stable in the gap.", "Counting from the valence-band top, the study from r²SCAN's energies, in the same gap, has (+1/0) shallow, about 0.053 eV from the conduction-band bottom by a hydrogen-like model.", "At a charge of +1, it has 6 S at 2.85 to 3.10 Å and 2 Pt at 3.55 to 3.63 Å, where Ba had 6 S at 3.19 to 3.52 Å and 2 Pt at 3.52 Å, and 2 S atoms have moved 0.7 to 0.8 Å towards the defect's site.", "In HSE06 some of the charge is in a band at a charge of 0, so that state is left out.", "This method can miss carriers that trap themselves on low-spin Co in its oxides, so it may miss one on Pt here, and a shallow level may in truth be deep. At a charge of −1 the extra electrons spread widely from each of the search's usual starting structures that settled in PBEsol, whose conduction band lies too low. So four distorted starting structures were relaxed again at a k-point where that band lies 0.19 eV higher. None gave a settled structure with those electrons localised in the gap. A DX centre isn't ruled out.", "These further numbers aren't settled. A state at a charge of 0 isn't counted, since some of the charge is in a band. If it is counted, then by HSE06's own states, at +1 and 0, (+1/0) lies 0.24 eV below the conduction-band bottom. The energy of so spread an electron depends on the cell. At its one k-point, the perfect crystal's lowest empty level lies 0.14 eV above the conduction-band bottom, and the electron gains up to 0.11 eV by exchange with itself.", "Another form of this crystal is 4 meV per atom lower, so this one may be unstable to a distortion that this supercell can't hold."], "on_the_method": {"known_error": "Twenty donors' levels were 0.13 eV from measured ones on average, but the eight deeper than 0.1 eV were 0.3 off and the worst 1.2."}}, "run_times": {"this_property": ["Our DFT code, r²SCAN single point (24 atoms, 16 k-points): 16 s on 4 vCPUs (AMD EPYC).", "Our DFT code, HSE06 single point with band energies (24 atoms, 32 k-points, bands at 3 k-points): 3.0 min on 32 vCPUs (AMD EPYC).", "Our DFT code, r²SCAN single point with band energies (24 atoms, 75 k-points, bands at 4 k-points): 16 s on 16 vCPUs (AMD EPYC).", "Our DFT code, r²SCAN DFPT Γ-point phonons, permittivity and Born charges with their ground state (24 atoms, 36 k-points, further k-points of its own for the field's response): 3.7 min on 16 vCPUs (AMD EPYC).", "pydefect, finite-size charge corrections, 10 runs: 2 to 3 s each on 4 vCPUs (AMD EPYC), summing to 29 s.", "Its runs, timed or not, include those on the perfect crystal, and the semilocal search for the defect's structures."]}}